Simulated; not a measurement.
{"formula": "Ga2S3", "space_group": "C2/m", "property": "spin–orbit splittings at the band edges", "method": {"name": "r²SCAN with spin–orbit coupling", "program": "dft", "known_error": "In our tests on 11 semiconductors with no atom heavier than tellurium, r²SCAN's split-off energies were typically 5% under the measured ones (in Carrier and Wei, arXiv:cond-mat/0403409), while its gaps are usually too narrow, and its spin splittings have had only one test against measurement (Sakano et al., arXiv:1205.3005)."}, "notes": ["The bands, and so the gap, were made self-consistent with spin–orbit coupling, with no atom moved.", "The crystal has an inversion, which with time reversal keeps every level twofold, so no band's spins are split.", "Coordinates of k are in the reciprocal axes of the conventional cell.", "The remaining notes are on the crystal's structure and ground state.", "The gap in r²SCAN+rVV10 is typically 20 to 30% too narrow, by our tests."], "caution": "The crystal's structure or ground state is in some doubt; see the notes after the results.", "values": {"r²SCAN_gap_without_the_coupling_eV": 1.68, "r²SCAN_gap_with_the_coupling_eV": 1.68, "valence_top_at": "zone-boundary point k = (1, 0, −0.5)", "conduction_bottom_at": "Γ", "valence_spin_splitting_meV": 0, "valence_spin_splitting_coefficient_α_eV_Å": 0, "conduction_spin_splitting_meV": 0, "conduction_spin_splitting_coefficient_α_eV_Å": 0}, "measured": ["Measured on Ga2S3 (Cc): band gap 2.8 eV.", "Measured on Ga2S3 (monoclinic, Cc): band gap 3.05 eV (single crystal, 300 K, thermoreflectance).", "Measured on Ga2S3 (α): optical gap 3.42 eV (77 K)."], "structure": {"cell": {"a": 13.397, "b": 3.691, "c": 9.17, "beta": 97.53}, "sites": [["Ga", "4i", 0.1108, 0, 0.3292], ["Ga", "4i", 0.3609, 0, 0.2702], ["S", "4i", 0.0508, 0, 0.7975], ["S", "4i", 0.2067, 0, 0.1516], ["S", "4i", 0.3648, 0, 0.5232]], "relaxed_in": "r²SCAN+rVV10", "starting_structure": "a calculated one from the Alexandria database"}, "ground_state": {"method": "r²SCAN+rVV10", "program": "dft", "energy_above_hull_meV_per_atom": 53, "magnetic_order": "none"}, "notes_on_the_results": {"notes": ["Without the coupling, neither edge is a threefold level that lies clear of the other bands, so no split-off energy is given.", "The remaining notes are on the crystal's structure and ground state.", "The crystal lies 53 meV per atom above another structure of this formula, a measured one (COD 8101056) in space group Cc."]}, "run_times": {"this_property": ["r²SCAN single point, 2 runs (10 atoms): 7 s (48 k-points) and 13 s (180 k-points) on 4 vCPUs (AMD EPYC).", "r²SCAN single point with band energies, 3 runs (10 atoms, 48 k-points): from 8 s (bands at 21 k-points) to 13 s (bands at 89 k-points) on 4 vCPUs (AMD EPYC), summing to 33 s.", "r²SCAN+SOC single point with band energies (10 atoms, 48 k-points, with a search for the band edges over many further k-points): 9 s on 16 vCPUs (AMD EPYC).", "Together these used 5.9 vCPU-minutes."]}}